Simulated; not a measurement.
{"material": "amorphous La₀.₆Lu₀.₄O₁.₅ on monolayer MoS₂", "family": "amorphous insulators on monolayer channels", "design": {"channel": "MoS2", "host": "La", "guest": "Lu", "share": 0.4, "nitrogen": 0}, "what": "one periodic stack of amorphous La₀.₆Lu₀.₄O₁.₅ and monolayer MoS₂, with two interfaces", "formula": "La24Lu16Mo12H8O64S24", "method": "A stack is periodic, with one perfect trigonal prismatic sheet of 12 formula units between the two faces of a film of the insulator. The film was melted and quenched alone by the learned potential PET-MAD, with every mass set to 25 u, and four hydrogens on each face, which extra anions balance (two H₂O in an oxide). Restraints kept it within 21 Å, the anions apart, and each hydrogen on an anion near its face. That potential, with D3's dispersion, laid the sheet on the film and set the stack's height. Then r²SCAN+rVV10 relaxed its atoms for up to about eight steps at Γ, and r²SCAN at one other k-point lined up the sheet and the film's middle by the potentials at their atoms. The insulator's edges are medians over 6 cells of the glass alone, which PET-MAD quenched and r²SCAN relaxed. They are from PBE0 with 1/ε∞ of exact exchange, in one snapshot of PET-MAD's zero-point and 300 K vibrations. The sheet is cut from the 2H crystal, as r²SCAN+rVV10 relaxes that. Its edges are the free sheet's in HSE06, each moved as spin–orbit coupling moves r²SCAN's. The code is our DFT code, but for the crystal, the spin–orbit shifts and the glass's ε∞, which are VASP's.", "check_against_measurements": {"summary": "This method failed its check, against 20 barriers for holes by photoemission on MoS₂ and WS₂ of one or more layers. A change of insulator was 1.31 eV off (root mean square), where 0.5 was allowed and predicting no change gives 1.28. The values were 1.0 eV off, and the worst, one each of TiO₂ and ZnO, 2.5 eV. Three changes of channel on silica were 0.95 eV off, against 0.57. Six conduction edges by internal photoemission were from 0.4 eV too low to 1.4 eV too high. These figures are from before hydrogen was tethered to the anions in the melt. The channel's gap, which the barrier for electrons subtracts, is unchecked, as are the density, the permittivity and the bonds.", "properties": {}}, "caveats": ["The barriers rest on the dipoles of the film's faces, which the potential and the assumed amount of hydrogen set, and the standard errors leave that out. The potential feels no long-range field, and nothing keeps a film unpolarised. So a stack's barriers are for the film's middle, between faces whose own can differ by 2 eV. An insulator that is grown on a sheet may meet it quite differently, and its screening of the sheet's gap isn't included.", "A stack has a gap if r²SCAN gives it over 0.3 eV at its one k-point. The others are averaged in, and the mean is unsound if they are the majority.", "By our own rule, a cell is partly crystallised if its cations' strongest Bragg peak is over half a perfect crystal's. Glassy ones have 0.15 to 0.4 of it, and some lie between.", "The hybrid's gaps of these glasses can miss those of real films by about 2 eV either way. Silica's is 9.9 eV against a measured 8.9 (Afanas'ev and Stesmans, 2000).", "The quick quench leaves defects in some films, such as molecules of water, or silicon with under four anions."], "this_stack": {"electron_barrier_ev": 3.306, "hole_barrier_ev": -0.149, "r2scan_gap_at_one_k_point_ev": 0.963}, "mean_of_all_stacks": {"electron_barrier_ev": 3.672, "hole_barrier_ev": -0.515, "percent_with_a_gap": 87.5}, "partly_crystallised": false, "strongest_bragg_peak_of_the_cations": 0.329, "closest_pair_across_without_hydrogen": {"atoms": "S–O", "angstrom": 2.84}, "hydrogens_on_no_anion": 0, "oxygens_with_two_or_more_hydrogens": 0, "quench_ps": 15.3, "structure_from_learned_potential": {"lattice_angstrom": [[11.0, 0.0, 0.0], [-5.5, 9.526, 0.0], [0.0, 0.0, 24.308]], "sites_fractional": [["Mo", 0.1536, 0.6579, 0.0532], ["S", 0.8194, 0.3255, 0.9887], ["S", 0.8204, 0.3235, 0.1171], ["Mo", 0.3211, 0.9922, 0.0532], ["S", 0.9869, 0.6576, 0.9896], ["S", 0.9874, 0.6582, 0.1178], ["Mo", 0.1547, 0.1571, 0.0514], ["S", 0.8223, 0.8243, 0.9902], ["S", 0.8209, 0.826, 0.1171], ["Mo", 0.319, 0.4901, 0.0524], ["S", 0.9852, 0.1569, 0.9877], ["S", 0.9845, 0.155, 0.1127], ["Mo", 0.4867, 0.8257, 0.0523], ["S", 0.1531, 0.4917, 0.9886], ["S", 0.153, 0.4897, 0.1166], ["Mo", 0.4873, 0.3246, 0.0535], ["S", 0.1543, 0.9893, 0.9888], ["S", 0.1545, 0.9929, 0.1169], ["Mo", 0.6528, 0.6572, 0.0537], ["S", 0.3224, 0.3256, 0.9881], ["S", 0.3192, 0.3243, 0.1162], ["Mo", 0.8167, 0.9887, 0.0519], ["S", 0.484, 0.6577, 0.9898], ["S", 0.4836, 0.6574, 0.1163], ["Mo", 0.6532, 0.1571, 0.0528], ["S", 0.3196, 0.8253, 0.9889], ["S", 0.3217, 0.826, 0.1164], ["Mo", 0.8202, 0.4911, 0.0539], ["S", 0.4881, 0.1594, 0.9899], ["S", 0.4877, 0.1584, 0.1173], ["Mo", 0.9881, 0.8245, 0.0537], ["S", 0.6539, 0.4896, 0.9902], ["S", 0.6531, 0.4913, 0.118], ["Mo", 0.986, 0.3249, 0.0518], ["S", 0.6522, 0.9908, 0.9873], ["S", 0.6527, 0.9909, 0.1164], ["Lu", 0.7382, 0.2437, 0.7064], ["O", 0.6679, 0.3295, 0.5198], ["O", 0.8857, 0.8155, 0.3108], ["La", 0.6586, 0.6922, 0.6053], ["Lu", 0.5232, 0.7194, 0.3696], ["O", 0.3357, 0.9589, 0.6048], ["La", 0.8198, 0.0453, 0.6147], ["O", 0.3471, 0.8661, 0.7145], ["La", 0.0079, 0.6246, 0.7109], ["La", 0.4768, 0.0819, 0.5319], ["O", 0.9505, 0.0967, 0.3405], ["La", 0.0886, 0.823, 0.5824], ["Lu", 0.7384, 0.4352, 0.5969], ["O", 0.5479, 0.5439, 0.3726], ["O", 0.5859, 0.3717, 0.2872], ["O", 0.8448, 0.1381, 0.2308], ["O", 0.3175, 0.0973, 0.3438], ["La", 0.781, 0.6001, 0.3405], ["O", 0.0322, 0.0294, 0.2328], ["O", 0.638, 0.9252, 0.3298], ["La", 0.1263, 0.9397, 0.2933], ["O", 0.5184, 0.8196, 0.8027], ["O", 0.8434, 0.6465, 0.5677], ["La", 0.4946, 0.4063, 0.4794], ["O", 0.9858, 0.9707, 0.8691], ["Lu", 0.3252, 0.0465, 0.6903], ["O", 0.3032, 0.2387, 0.6795], ["O", 0.7167, 0.0398, 0.7051], ["O", 0.1554, 0.574, 0.7618], ["O", 0.2656, 0.4236, 0.5295], ["O", 0.1027, 0.4996, 0.3893], ["O", 0.3501, 0.3884, 0.7886], ["Lu", 0.6483, 0.8244, 0.7353], ["O", 0.2438, 0.306, 0.2988], ["O", 0.3579, 0.6889, 0.3125], ["O", 0.6009, 0.6362, 0.5104], ["O", 0.6308, 0.6242, 0.7785], ["La", 0.3615, 0.7479, 0.6434], ["La", 0.5326, 0.4213, 0.7189], ["O", 0.3611, 0.0542, 0.8658], ["O", 0.859, 0.6014, 0.4345], ["O", 0.7251, 0.8381, 0.4261], ["Lu", 0.816, 0.7234, 0.8301], ["Lu", 0.8205, 0.7494, 0.4829], ["O", 0.0519, 0.1405, 0.7601], ["O", 0.2653, 0.6601, 0.8661], ["La", 0.4669, 0.8474, 0.2486], ["Lu", 0.8296, 0.9574, 0.2726], ["La", 0.4903, 0.07, 0.384], ["O", 0.0766, 0.2995, 0.8513], ["O", 0.1094, 0.6374, 0.6202], ["Lu", 0.3031, 0.3204, 0.6019], ["O", 0.0599, 0.184, 0.583], ["O", 0.2304, 0.4565, 0.6439], ["O", 0.6373, 0.0422, 0.4645], ["O", 0.6484, 0.6627, 0.8903], ["Lu", 0.5943, 0.8394, 0.4961], ["O", 0.5548, 0.8634, 0.581], ["Lu", 0.7913, 0.0529, 0.399], ["La", 0.1317, 0.7511, 0.442], ["O", 0.5436, 0.2891, 0.4118], ["O", 0.4099, 0.7068, 0.443], ["Lu", 0.4091, 0.3237, 0.3472], ["O", 0.852, 0.5492, 0.8592], ["Lu", 0.9994, 0.9348, 0.731], ["La", 0.0649, 0.4199, 0.5804], ["O", 0.5246, 0.0782, 0.2768], ["O", 0.2065, 0.7791, 0.2434], ["O", 0.9736, 0.7495, 0.773], ["La", 0.8749, 0.1129, 0.8187], ["Lu", 0.2347, 0.5068, 0.4569], ["O", 0.7713, 0.467, 0.6859], ["O", 0.2701, 0.3381, 0.4187], ["O", 0.0428, 0.382, 0.2851], ["O", 0.1154, 0.7666, 0.3544], ["La", 0.3275, 0.8556, 0.8081], ["O", 0.5437, 0.4369, 0.6108], ["Lu", 0.1203, 0.5986, 0.3097], ["O", 0.8082, 0.9074, 0.5378], ["O", 0.0941, 0.8755, 0.6688], ["La", 0.2235, 0.1583, 0.8343], ["O", 0.8265, 0.8984, 0.7853], ["La", 0.1033, 0.1366, 0.4927], ["O", 0.9017, 0.5234, 0.2907], ["Lu", 0.0983, 0.3051, 0.3593], ["O", 0.7594, 0.2276, 0.3697], ["O", 0.8219, 0.8679, 0.668], ["O", 0.3414, 0.9542, 0.4625], ["O", 0.9717, 0.2246, 0.4461], ["O", 0.6374, 0.7771, 0.2359], ["La", 0.0439, 0.4885, 0.8492], ["La", 0.7883, 0.2848, 0.2753], ["La", 0.8395, 0.3717, 0.4474], ["O", 0.073, 0.5362, 0.4983], ["O", 0.8944, 0.313, 0.7683], ["O", 0.8231, 0.2833, 0.6202], ["La", 0.1673, 0.3686, 0.733], ["O", 0.3329, 0.2035, 0.5318], ["La", 0.0967, 0.2556, 0.2252], ["O", 0.5114, 0.6666, 0.6779], ["O", 0.2209, 0.0159, 0.7686], ["O", 0.0442, 0.8894, 0.4894], ["La", 0.4418, 0.6047, 0.8424], ["O", 0.5324, 0.2055, 0.7176], ["H", 0.5686, 0.3949, 0.251], ["H", 0.475, 0.1277, 0.2686], ["H", 0.6417, 0.7236, 0.2055], ["H", 0.1635, 0.7542, 0.2075], ["H", 0.6597, 0.6779, 0.9292], ["H", 0.7815, 0.4955, 0.8864], ["H", 0.4032, 0.0697, 0.9017], ["H", 0.999, 0.9722, 0.9082]]}, "structure_after_r2scan": {"lattice_angstrom": [[11.0, 0.0, 0.0], [-5.5, 9.526, 0.0], [0.0, 0.0, 24.308]], "sites_fractional": [["Mo", 0.1559, 0.6371, 0.0548], ["S", 0.8212, 0.3042, 0.9896], ["S", 0.8226, 0.3033, 0.1189], ["Mo", 0.3227, 0.9701, 0.0552], ["S", 0.99, 0.6377, 0.991], ["S", 0.9892, 0.6362, 0.1197], ["Mo", 0.1543, 0.135, 0.0536], ["S", 0.8237, 0.8018, 0.9924], ["S", 0.8225, 0.8032, 0.1202], ["Mo", 0.3197, 0.4683, 0.0536], ["S", 0.9862, 0.1339, 0.989], ["S", 0.9858, 0.1337, 0.1161], ["Mo", 0.4881, 0.803, 0.0545], ["S", 0.1538, 0.4706, 0.9894], ["S", 0.1542, 0.4687, 0.1183], ["Mo", 0.4894, 0.304, 0.055], ["S", 0.1565, 0.9683, 0.9907], ["S", 0.1564, 0.9715, 0.1196], ["Mo", 0.6548, 0.636, 0.0556], ["S", 0.3222, 0.3021, 0.9895], ["S", 0.3204, 0.3025, 0.1184], ["Mo", 0.8204, 0.9678, 0.0548], ["S", 0.4872, 0.6356, 0.991], ["S", 0.4848, 0.6339, 0.1185], ["Mo", 0.6562, 0.137, 0.0547], ["S", 0.3219, 0.8038, 0.9902], ["S", 0.3232, 0.8034, 0.1191], ["Mo", 0.8219, 0.4703, 0.0548], ["S", 0.4897, 0.1374, 0.9913], ["S", 0.4899, 0.1374, 0.1194], ["Mo", 0.9902, 0.8039, 0.0559], ["S", 0.6553, 0.4711, 0.9907], ["S", 0.6555, 0.4695, 0.1198], ["Mo", 0.9873, 0.3023, 0.0534], ["S", 0.6551, 0.9695, 0.99], ["S", 0.6549, 0.9704, 0.119], ["Lu", 0.7383, 0.2566, 0.7039], ["O", 0.6626, 0.3322, 0.5206], ["O", 0.8661, 0.8114, 0.3029], ["La", 0.6557, 0.6994, 0.605], ["Lu", 0.5273, 0.726, 0.3693], ["O", 0.336, 0.9662, 0.6057], ["La", 0.8186, 0.052, 0.6149], ["O", 0.3439, 0.8746, 0.7149], ["La", 0.0076, 0.6245, 0.7115], ["La", 0.4739, 0.0869, 0.5319], ["O", 0.9502, 0.1015, 0.3324], ["La", 0.0877, 0.8291, 0.582], ["Lu", 0.7367, 0.4442, 0.596], ["O", 0.5527, 0.552, 0.3669], ["O", 0.5871, 0.374, 0.2858], ["O", 0.8467, 0.1455, 0.2218], ["O", 0.3202, 0.0996, 0.3436], ["La", 0.787, 0.6028, 0.3397], ["O", 0.0295, 0.0288, 0.2263], ["O", 0.6389, 0.931, 0.3256], ["La", 0.1166, 0.9516, 0.2977], ["O", 0.5152, 0.8265, 0.804], ["O", 0.8401, 0.6539, 0.5667], ["La", 0.4944, 0.4125, 0.4803], ["O", 0.9905, 0.9413, 0.8728], ["Lu", 0.3236, 0.0546, 0.6897], ["O", 0.3043, 0.2541, 0.6817], ["O", 0.7259, 0.0559, 0.7139], ["O", 0.1711, 0.5908, 0.7649], ["O", 0.2583, 0.4231, 0.5282], ["O", 0.1063, 0.5079, 0.3869], ["O", 0.3437, 0.393, 0.7945], ["Lu", 0.6469, 0.8269, 0.737], ["O", 0.2411, 0.2967, 0.2975], ["O", 0.3571, 0.6994, 0.3123], ["O", 0.598, 0.6449, 0.5099], ["O", 0.6296, 0.629, 0.7813], ["La", 0.3601, 0.7547, 0.6438], ["La", 0.5331, 0.4298, 0.7195], ["O", 0.3604, 0.0621, 0.8666], ["O", 0.8504, 0.5994, 0.4357], ["O", 0.7244, 0.8448, 0.4245], ["Lu", 0.8214, 0.7311, 0.8322], ["Lu", 0.8188, 0.7545, 0.4825], ["O", 0.0501, 0.1503, 0.7592], ["O", 0.2637, 0.662, 0.8719], ["La", 0.4625, 0.8594, 0.25], ["Lu", 0.8224, 0.9597, 0.266], ["La", 0.4927, 0.0733, 0.3845], ["O", 0.0472, 0.2908, 0.8575], ["O", 0.1051, 0.6418, 0.6208], ["Lu", 0.3041, 0.3294, 0.6021], ["O", 0.0568, 0.1899, 0.5851], ["O", 0.2324, 0.4678, 0.6422], ["O", 0.6447, 0.0563, 0.4625], ["O", 0.6614, 0.7095, 0.8945], ["Lu", 0.5955, 0.8507, 0.4953], ["O", 0.5555, 0.8719, 0.5811], ["Lu", 0.7951, 0.0576, 0.3952], ["La", 0.1266, 0.7514, 0.4411], ["O", 0.547, 0.2957, 0.4118], ["O", 0.4132, 0.7138, 0.4421], ["Lu", 0.4121, 0.3282, 0.3468], ["O", 0.854, 0.5564, 0.8666], ["Lu", 0.9962, 0.9397, 0.731], ["La", 0.0632, 0.4265, 0.5788], ["O", 0.5282, 0.091, 0.2739], ["O", 0.2068, 0.7971, 0.2445], ["O", 0.9714, 0.7516, 0.7724], ["La", 0.8595, 0.1229, 0.8078], ["Lu", 0.2369, 0.5136, 0.4553], ["O", 0.769, 0.4752, 0.6851], ["O", 0.277, 0.3494, 0.4159], ["O", 0.0487, 0.3891, 0.2828], ["O", 0.0854, 0.76, 0.3527], ["La", 0.32, 0.8558, 0.8076], ["O", 0.5427, 0.4445, 0.6099], ["Lu", 0.1174, 0.6053, 0.3081], ["O", 0.8105, 0.917, 0.5374], ["O", 0.0926, 0.887, 0.6677], ["La", 0.2121, 0.1576, 0.8338], ["O", 0.8274, 0.9046, 0.7883], ["La", 0.0994, 0.1399, 0.4949], ["O", 0.9013, 0.5263, 0.2826], ["Lu", 0.0988, 0.3094, 0.3582], ["O", 0.7621, 0.2334, 0.3673], ["O", 0.8152, 0.8745, 0.6697], ["O", 0.3422, 0.9529, 0.4618], ["O", 0.976, 0.2241, 0.4408], ["O", 0.6322, 0.7958, 0.2199], ["La", 0.0418, 0.4917, 0.8478], ["La", 0.7893, 0.2885, 0.2737], ["La", 0.8265, 0.3681, 0.4478], ["O", 0.0719, 0.5407, 0.4968], ["O", 0.9063, 0.3436, 0.7626], ["O", 0.8178, 0.2861, 0.6188], ["La", 0.1759, 0.3818, 0.7312], ["O", 0.3303, 0.2079, 0.5327], ["La", 0.1007, 0.2603, 0.2249], ["O", 0.5081, 0.6702, 0.6799], ["O", 0.2157, 0.0218, 0.7681], ["O", 0.0434, 0.8935, 0.4876], ["La", 0.4432, 0.614, 0.8441], ["O", 0.5319, 0.2139, 0.7173], ["H", 0.5765, 0.4027, 0.2495], ["H", 0.4771, 0.1413, 0.2716], ["H", 0.6266, 0.7059, 0.2185], ["H", 0.1532, 0.7716, 0.2109], ["H", 0.6934, 0.8009, 0.9106], ["H", 0.7828, 0.5035, 0.8936], ["H", 0.4177, 0.0887, 0.8992], ["H", 0.02, 0.9256, 0.9082]]}, "definitions": "The barrier for holes is the channel's valence edge less the insulator's, and that for electrons is the insulator's conduction edge less the channel's. By our own rule, the glass's valence edge passes over one filled level for every 20 anions, which in oxides usually puts it 0.2 to 0.7 eV under the highest, and with nitrogen can put it further. Its conduction edge passes over up to as many empty levels that are spread over fewer than ten atoms.", "run_times": ["r²SCAN and HSE06 on the channel in our DFT code, 2 runs (3 to 12 atoms): 8 to 30 s each on 16 vCPUs (AMD EPYC, Intel Xeon).", "melt, quench and vibrations of the glass with PET-MAD, 6 runs (95 atoms): 1,756 to 2,484 s each on 4 vCPUs (AMD EPYC).", "r²SCAN relaxation of the glass in our DFT code, 6 runs (95 atoms): 167 to 783 s each on 16 vCPUs (AMD EPYC).", "levels of the glass in our DFT code, once with HSE06 and twice with dielectric-dependent PBE0, 6 runs (95 atoms): 409 to 747 s each on 16 vCPUs (AMD EPYC, Intel Xeon).", "melt and quench of the film with PET-MAD, 16 runs (112 atoms): 1,248 to 2,432 s each on 4 vCPUs (AMD EPYC).", "relaxation of the sheet on the film with PET-MAD and D3, 16 runs (148 atoms): 366 to 640 s each on 4 vCPUs (AMD EPYC).", "r²SCAN+rVV10 relaxation of the stack in our DFT code, 16 runs (148 atoms): 103 to 236 s each on 16 vCPUs (AMD EPYC, Intel Xeon)."]}